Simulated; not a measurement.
{"formula": "Y5Ir2Ag", "space_group": "I4/mcm", "property": "Bader charges", "method": {"name": "r²SCAN, with Bader's analysis of the density", "program": "our DFT code", "known_error": "In our tests on over 100 crystals, our DFT code's and VASP's mean charges of an element differed by 0.01 e in the median, and by about 0.3 e at most, in perchlorates, where our DFT code's match a calculation with all the electrons."}, "notes": ["Sites are numbered by element in the order of the structure's list, and are given only where an element's atoms differ by 0.05 e or more.", "A Bader charge is not an oxidation state: in a salt it's usually smaller, and in an alloy it also counts how the atoms share the space.", "Our own script averages the atoms' charges, and gives any maximum of the density on a bond between two like atoms of a non-metal or metalloid to those atoms.", "Electrons between the atoms, as in an electride, count as an atom's unless the density has a maximum there.", "The values leave out spin–orbit coupling."], "values": {"mean_charges_e": {"Y": 1.44, "Ir": -2.59, "Ag": -2.02}, "charges_of_unlike_sites_e": {"Y1": 1.5, "Y2": 1.43}, "mean_basin_volumes_Å3": {"Y": 18.7, "Ir": 33.8, "Ag": 38.9}}, "structure": {"cell": {"a": 7.692, "c": 13.513}, "sites": [["Y", "4c", 0, 0, 0], ["Y", "16l", 0.1601, 0.6601, 0.1353], ["Ir", "8h", 0.3597, 0.8597, 0], ["Ag", "4a", 0, 0, 0.25]], "relaxed_in": "r²SCAN", "starting_structure": "a calculated one from the Alexandria database"}, "ground_state": {"method": "r²SCAN", "program": "our DFT code", "energy_above_hull_meV_per_atom": 4, "magnetic_order": "none"}, "run_times": {"this_property": ["Our DFT code, r²SCAN single point with Bader charges (16 atoms, 245 k-points): 47 s on 4 vCPUs (AMD EPYC)."]}}